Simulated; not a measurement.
{"formula": "Bi2(SeO3)2(SeO4)", "space_group": "C2/c", "property": "point defect", "of": {"defect": "interstitial H"}, "method": {"name": "HSE06 supercell at one k-point, with the atoms held where r²SCAN left them after a search in PBEsol, and corrected for its size", "program": "VASP 6.6.1, with our DFT code for the band gap and the permittivities, and pydefect 0.10.1 for the correction", "known_error": "This sort of defect wasn't checked systematically, but donors' levels deeper than 0.1 eV were 0.3 eV from measured ones on average, and anion vacancies' 0.5 eV."}, "notes": ["Charges from +1 to −1 were calculated, in a supercell of 90 atoms whose images lie 9.7 Å apart. There, at one mean-value k-point, away from Γ, VASP relaxed 13 defect structures with PBEsol, and then, with r²SCAN, the best at each charge that the defect held. A relaxation stops, often at its first step in the second functional, once it is predicted to gain under 4 meV more in the first or 8 meV in the second, and that gain is counted. One that runs out of steps may have up to 50 meV left. The size correction (after Kumagai and Oba) uses a static permittivity of 12 to 22 by axis.", "Only its likeliest places were calculated, so a lower one may have been missed. Only the nearest neighbours are listed, so longer bonds may be left out.", "In such a compound of Bi, HSE06's gap may be too wide as well as too narrow, and the levels' depths err with it.", "The remaining notes are on the crystal's structure and ground state.", "With spin–orbit coupling a gap in r²SCAN is usually too narrow, so it needn't be nearer the real one than the gap without."], "caution": "The crystal's structure or ground state is in some doubt; see the notes after the results.", "structure": {"cell": {"a": 15.994, "b": 7.568, "c": 8.089, "beta": 112.99}, "sites": [["Bi", "8f", 0.18, 0.1536, 0.1505], ["Se", "4e", 0, 0.8911, 0.25], ["Se", "8f", 0.1261, 0.4271, 0.4675], ["O", "8f", 0.0196, 0.2282, 0.9318], ["O", "8f", 0.0927, 0.0121, 0.305], ["O", "8f", 0.1294, 0.3747, 0.2654], ["O", "8f", 0.1914, 0.2711, 0.6112], ["O", "8f", 0.2053, 0.3995, 0.0185]], "relaxed_in": "r²SCAN", "starting_structure": "a measured one from the Crystallography Open Database"}, "values": {"host_band_gap_eV": 4.99, "stable_charges": [1, -1], "transition_levels": [{"charges": "+1/-1", "above_valence_band_eV": 2.55, "below_conduction_band_eV": 2.44}]}, "ground_state": {"method": "r²SCAN", "program": "our DFT code", "energy_above_hull_meV_per_atom": 0, "magnetic_order": "none"}, "notes_on_the_results": {"notes": ["VASP then ran HSE06 on five of the defect's structures and on the perfect cell, with the atoms held. Those are the states that were stable in r²SCAN or might become so, and the hybrid hasn't tested any other charge. The valence-band top is the perfect cell's highest level, moved by r²SCAN's step from its k-point to the true top, and the gap of 5.0 eV is HSE06's by our DFT code. These values leave out spin–orbit coupling, which narrows the ground state's gap by 0.41 eV.", "As the Fermi level rises through the gap, the defect's charge goes from +1 to −1. (+1/−1) lies 2.55 eV above the valence-band top and 2.44 eV below the conduction-band bottom. It takes more than one electron at once (negative U), and there the charge 0 lies 0.71 eV higher.", "Counting from the valence-band top, the study from r²SCAN's energies, in the same gap, has (+1/−1) at 2.37 eV.", "At a charge of +1, it has 1 O at 1.01 Å. At a charge of −1, it has 1 O at 1.01 Å.", "In r²SCAN the lowest state at a charge of −1 came from the proton's own structure, and lies 1.48 eV below the best from the other starting structures. From +1 to that state the H stays bonded to O, and one Bi–O bond lengthens from 2.24 to 2.59 Å.", "The remaining notes are on the crystal's structure and ground state.", "The ground state's band edges weren't searched for again with spin–orbit coupling, so its gap with that may be too wide.", "Without spin–orbit coupling, a wide gap in r²SCAN of an oxide of Bi is typically within about 10% of the measured edge of absorption."]}, "run_times": {"this_property": ["Our DFT code, r²SCAN single point (30 atoms, 3×3×3 k-mesh): 13 s on 4 vCPUs (AMD EPYC 9R45).", "Our DFT code, HSE06 single point with band energies (30 atoms, 16 k-points, bands at 3 k-points): 1.7 min on 16 vCPUs (AMD EPYC).", "Our DFT code, r²SCAN single point with band energies (30 atoms, 48 k-points, bands at 4 k-points): 16 s on 4 vCPUs (AMD EPYC 9R45).", "Our DFT code, r²SCAN DFPT Γ-point phonons, permittivity and Born charges with their ground state (30 atoms, 3×3×3 k-mesh, 3×3×3 k-mesh for the density and further k-points of its own for the field's response): 75 s on 16 vCPUs (AMD EPYC).", "pydefect, finite-size charge corrections, 26 runs: 2 to 4 s each on 4 vCPUs, summing to 67 s.", "Its runs, timed or not, include those on the perfect crystal, and the semilocal search for the defect's structures."]}}